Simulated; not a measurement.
{"formula": "La3Ag2Ga", "space_group": "P4/mmm", "property": "optical response and colour of a metal", "method": {"name": "r²SCAN", "program": "dft", "known_error": "In our tests on 21 metals, its reflectance near 633 nm missed the measured one by 4 percentage points in the median, but by 19 to 28 in copper, TiN and AuAl₂, and in an earlier test by 38 in VN."}, "notes": ["The spectrum is that of independent particles, without local fields or spin–orbit coupling. The free electrons' damping isn't calculated, but taken as 0.1 eV. The transitions between bands are smeared by 0.1 eV, and their lifetimes, which would smooth peaks and dips, are left out.", "A reflectance is a flat surface's at normal incidence, and the colour is that of its mirror reflection in daylight. They and ε are means over polarisations. The film is free-standing and has that mean ε, and the sunlight is AM1.5G. The sphere is far smaller than the wavelength, and a value for a range is a mean over photon energy.", "r²SCAN puts the filled d bands of Ag too high, so any transitions from them begin too low, in a true metal by some tenths of an eV. These are the figures of the magnetic order that is given, and can change much with that order. The plasma energy and colour can be far off if the moments are false. r²SCAN misplaces the f levels of La, so the transitions from or to them are unreliable.", "The lowest plasmon is taken as the first energy at which ε₁ rises through zero with an ε₂ under 2, or under 5 if that zero is sharp. The strongest peak of energy loss can lie far higher. Over 8 eV ε₁ often grazes zero, so the plasmon can be many eV wide, and another zero could have counted. Its energy hasn't been tested against measurement."], "caution": "The crystal's structure or ground state is in some doubt; see the notes after the results.", "structure": {"cell": {"a": 3.793, "c": 11.445}, "sites": [["La", "1a", 0, 0, 0], ["La", "2g", 0, 0, 0.3391], ["Ag", "2h", 0.5, 0.5, 0.1659], ["Ga", "1d", 0.5, 0.5, 0.5]], "relaxed_in": "r²SCAN", "starting_structure": "a calculated one from the Alexandria database"}, "values": {"unscreened_plasma_energy_of_free_electrons_eV": 3.63, "least_unscreened_plasma_energy_over_polarisations_eV": 3.22, "polarisation_of_plasmon_and_onset": "across c", "lowest_plasmon_eV": 10.92, "interband_onset_eV": null, "reflectance_percent": {"450 nm": 51, "550 nm": 55, "633 nm": 58, "650 nm": 59}, "permittivity_at_633_nm": {"ε1": -5.6, "ε2": 15}, "interband_ε2": {"0.5 eV": 49, "0.75 eV": 46, "1 eV": 35, "1.25 eV": 35, "1.5 eV": 25, "2 eV": 15, "3 eV": 9.3, "5 eV": 6.2}, "plasmonic_quality_−ε1/ε2_at_633_nm": 0.38, "colour_CIELAB": {"L*": 79, "a*": 0, "b*": 4, "C*": 4}, "sunlight_absorbed_by_an_opaque_piece_percent": 39, "daylight_through_a_10_nm_film_percent": 31, "width_of_hyperbolic_range_eV": 0.0, "absorption_of_a_small_sphere_in_water_um2_per_um3": {"400 to 700 nm": 22, "700 to 1350 nm": 5.1}, "mean_interband_ε2_from_800_to_2500_nm": 38}, "ground_state": {"method": "r²SCAN", "program": "dft", "energy_above_hull_meV_per_atom": 20, "magnetic_order": "ferromagnetic", "kind_of_order_is_decided_in_this_method": false}, "notes_on_the_results": {"notes": ["The free electrons' plasma energy is 3.63 eV (3.8 across c and 3.2 along c). The plasmon is given for light polarised across c, where the crystal conducts best. That polarisation's ε₁ first rises through zero at 1.01 eV, but with an ε₂ of 35 that is too damped to count as a plasmon. The lowest zero that is sharp, or has little loss, is the plasmon at 10.92 eV.", "For light polarised across c, the ε₂ of the transitions between bands is already over 1 at 0.3 eV, the lowest energy that is looked at, so no onset is given. A clear window, in which it stays under 1 just above the plasmon, is looked for only where the plasmon lies under 5 eV.", "The absorption of a small sphere of it in water has no strong, clear peak between 0.5 and 5 eV, but rises to 66 μm² per μm³ by 5 eV. The sphere's plasmon needs ε₁ near −3.5 and a small ε₂.", "From 0.42 eV to 0.63 eV, ε₁ is negative for one polarisation and positive for another, and that is the widest of several such stretches. But to count as hyperbolic it has to be larger in size than ε₂ in both, and no such range is 0.05 eV wide. Within that stretch it comes nearest at 0.52 eV, where ε is −26 + 52i across c and 14 + 74i along c.", "The remaining notes are on the crystal's structure and ground state.", "The magnetic order is undecided, since the lowest states are too close to rank with confidence. DFT often gives a metal weak moments that the real one lacks, so this one's may not be real."]}, "run_times": {"this_property": ["r²SCAN single point with independent-particle optics (6 atoms, 486 k-points, 127 bands, k·p interpolation between the k-points, spin-polarised): 2.3 min on 4 vCPUs (AMD EPYC)."]}}